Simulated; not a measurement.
{"material": "amorphous Fe₄₆B₃₁Co₁₃Hf₁₀", "nominal_atomic_percent": {"B": 31.0, "Co": 13.0, "Fe": 46.0, "Hf": 10.0}, "how_its_cells_were_made": "The learned potential PET-OMat-S 1.0 cooled 4 melts of about 100 atoms (starting temperature 3300 to 4000 K) at 91 to 110 K/ps, with its pressure corrected to DFT's, to 45% of their starting temperature, and then to 300 K in a few ps. VASP, in r²SCAN at one k-point, with collinear spin from a ferromagnetic start, then relaxed each glass's atoms and volume at 0 K. So fast a quench leaves more disorder than a real glass has, and the composition may really crystallise or unmix.", "cell": "Number 4 of 4. One cell's values scatter about the glass's.", "atoms_in_the_cell": {"B": 31, "Co": 13, "Fe": 46, "Hf": 10}, "structure": {"method": "A learned potential's quench, relaxed in r²SCAN by VASP.", "cubic_cell_side_angstrom": 10.177, "positions_angstrom": {"B": [[5.59, 0.62, 5.16], [7.78, 3.91, 8.27], [3.31, 2.73, 4.3], [0.94, 6.07, 9.13], [9.54, 3.18, 3.0], [3.15, 4.66, 1.25], [4.77, 5.21, 0.42], [4.75, 2.15, 8.29], [4.63, 5.37, 8.71], [2.14, 5.61, 4.85], [3.35, 9.55, 10.06], [8.58, 1.93, 2.35], [8.67, 8.0, 1.85], [4.64, 7.75, 2.6], [4.69, 7.75, 5.91], [3.15, 8.71, 5.92], [9.92, 7.39, 9.02], [9.74, 3.69, 4.59], [0.63, 8.85, 8.54], [9.37, 7.35, 5.62], [5.24, 1.91, 0.72], [6.96, 5.5, 3.14], [5.5, 1.67, 2.42], [1.87, 0.31, 2.47], [7.58, 2.31, 7.57], [7.52, 5.43, 7.45], [6.54, 8.96, 8.45], [1.65, 2.42, 7.8], [8.53, 6.76, 7.02], [5.93, 4.54, 4.12], [0.44, 10.1, 3.51]], "Co": [[1.63, 1.53, 4.3], [0.51, 1.72, 2.13], [0.55, 7.12, 7.27], [4.35, 3.39, 9.98], [1.04, 5.43, 1.01], [9.0, 8.61, 3.98], [8.82, 0.94, 6.79], [9.54, 8.97, 0.02], [7.22, 6.27, 1.24], [9.51, 2.76, 8.5], [1.83, 7.74, 9.97], [7.72, 5.87, 5.32], [6.05, 0.92, 7.32]], "Fe": [[5.26, 0.26, 9.5], [8.86, 8.77, 7.75], [3.07, 8.9, 1.87], [8.6, 3.72, 6.28], [3.92, 4.71, 4.37], [1.03, 4.45, 7.81], [7.11, 1.29, 1.12], [7.17, 1.85, 5.49], [5.37, 2.6, 4.22], [6.17, 3.69, 1.72], [7.23, 9.04, 0.57], [6.91, 0.46, 3.44], [3.05, 1.17, 8.91], [9.38, 6.59, 0.57], [3.89, 0.85, 3.5], [9.24, 5.37, 8.62], [0.27, 5.3, 5.7], [9.26, 1.39, 4.34], [4.83, 9.07, 4.34], [3.43, 7.12, 4.36], [2.3, 9.28, 4.08], [1.36, 10.16, 0.36], [0.44, 2.33, 6.18], [4.97, 5.77, 2.39], [8.97, 10.03, 2.19], [3.33, 1.16, 1.11], [4.76, 9.07, 7.33], [2.34, 3.7, 5.83], [5.65, 6.53, 4.7], [3.31, 3.62, 7.96], [5.91, 6.81, 7.38], [9.34, 1.29, 0.27], [0.55, 0.72, 8.34], [6.54, 5.08, 9.45], [6.75, 7.9, 2.93], [2.57, 9.12, 8.09], [0.69, 8.29, 2.18], [7.86, 0.44, 8.87], [6.6, 2.52, 9.36], [1.11, 7.36, 4.65], [2.65, 6.61, 2.2], [7.7, 3.55, 3.8], [2.83, 5.51, 9.65], [7.63, 7.19, 8.99], [3.92, 3.12, 2.29], [5.23, 9.75, 1.75]], "Hf": [[1.55, 4.02, 3.12], [1.56, 3.02, 0.05], [3.4, 1.12, 6.27], [0.61, 9.53, 6.03], [7.14, 8.86, 5.83], [8.71, 3.88, 0.79], [5.72, 3.93, 6.78], [3.05, 6.35, 7.07], [9.33, 6.0, 3.26], [4.84, 7.58, 10.01]]}}, "density": {"method": "The volume that VASP's r²SCAN gave after the learned potential's quench.", "known_error": "Against 31 measured amorphous metals it was 3% high on average, and its root-mean-square error in a change was 9%.", "g_per_cm3": 8.59}}